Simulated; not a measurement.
{"formula": "Mg2Ru5B4", "space_group": "Pbam", "property": "vacancy", "of": {"defect": "Ru vacancy", "site": ["Ru", "4h", 0.1056, 0.7376, 0.5], "charge": 0}, "method": {"name": "r²SCAN supercell, relaxed in a fixed cell", "program": "dft", "known_error": "In 25 pure metals the vacancy's energy was 0.3 eV from the measured one on average and up to 1.1 eV off; no alloy or metallic compound was checked, and of magnetic compounds only two oxides, whose O vacancies were 0.3 and 0.9 eV too high."}, "notes": ["It is in a supercell of 88 atoms that repeats every 10.2 Å.", "In the compound the chemical potential of Ru is at most its element's, and wherever it is lower, the vacancy costs less by as much.", "An element's sites are numbered in the order in which the structure lists them."], "values": {"formation_energy_with_its_atom_put_in_its_element_eV": 2.15, "the_same_with_no_atom_moved_eV": 2.4, "element_as": "hcp Ru (space group P6_3/mmc)", "change_of_net_moment_muB": 0.0}, "structure": {"cell": {"a": 8.358, "b": 9.993, "c": 2.947}, "sites": [["Mg", "4g", 0.1472, 0.1849, 0], ["Ru", "2b", 0, 0, 0.5], ["Ru", "4h", 0.1056, 0.7376, 0.5], ["Ru", "4h", 0.1554, 0.4521, 0.5], ["B", "4g", 0.0399, 0.5892, 0], ["B", "4g", 0.148, 0.8974, 0]], "relaxed_in": "r²SCAN", "starting_structure": "a measured one from the Crystallography Open Database"}, "ground_state": {"method": "r²SCAN", "program": "dft", "energy_above_hull_meV_per_atom": 0, "magnetic_order": "none"}, "notes_on_the_results": {"notes": ["Of the sites that DFT relaxed, the cheapest is Ru2.", "Relaxing moves the nearest atoms: 4 B by under 0.01 Å on average; 2 Mg by 0.12 Å inwards.", "A learned potential (PET-OMat) gave DFT its first guesses, and found no other low minimum by pushing the atoms around this vacancy. Also relaxed: Ru1, 0.27 eV higher (its largest move is Mg's 0.15 Å). That comparison is only on the relaxation's coarser k-points. A further site was relaxed only with that potential, which puts Ru3 higher, though it can misrank them."]}, "run_times": {"this_property": ["The learned potential PET-OMat, relaxations of a supercell with a vacancy (87 atoms, 3 defect positions): 53 s on 16 vCPUs (AMD EPYC).", "r²SCAN relaxation in a fixed cell, 3 runs (16 k-points, 5 steps): from 23 s to 48 s (both of those: 87 atoms) on 16 vCPUs (AMD EPYC), summing to 1.9 min.", "r²SCAN single point, 8 runs: from 13 s (22 atoms, 756 k-points) to 5.0 min (87 atoms, 189 k-points) on 16 vCPUs, summing to 11 min.", "r²SCAN single point (22 atoms, 64 k-points): 21 s on 4 vCPUs (AMD EPYC).", "Together these used 3.6 vCPU-hours.", "Its runs, timed or not, include those on the perfect crystal, but not any shared ones behind its element's energy."]}}